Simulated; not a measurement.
{"formula": "La2CeNpN4", "space_group": "P2/m", "property": "band gap", "method": {"name": "HSE06, without phonons or spin–orbit coupling", "program": "dft", "known_error": "In our tests HSE06 left no gap in two magnets that are measured to have one of about 1 eV or more."}, "notes": ["The calculation keeps the crystal's symmetry, so it could miss a gap that needs orbitals or charges to order, or atoms to pair.", "The remaining notes are on the crystal's structure and ground state.", "r²SCAN leaves the 4f electron of trivalent Ce at the Fermi level, which can make an insulator a metal. A partly filled 4f shell has several states in r²SCAN, and a calculation can end in one that is up to 0.1 eV per atom above the lowest.", "A partly filled 5f shell has several states in r²SCAN, and a calculation can end in one that is up to 0.1 eV per atom above the lowest, with another gap and another ranking of the magnetic orders. In our tests, r²SCAN's volumes for metals with moments on uranium, plutonium or americium ran from 6% too small to 15% too large.", "The ground state's moments on neptunium are the spins alone, without the orbital moments that spin–orbit coupling brings. The real moments on neptunium, and their order, may be quite different, and in many such metals they vanish.", "DFT can miss strong correlation in the 5f bands of neptunium, so the real states at the Fermi level may be quite different.", "r²SCAN can give a metal moments that are too large, or that the real one lacks, and can choose the wrong order."], "structure": {"cell": {"a": 6.266, "b": 3.62, "c": 6.322, "beta": 109.25}, "sites": [["La", "1a", 0, 0, 0], ["La", "1e", 0.5, 0.5, 0], ["Ce", "1f", 0, 0.5, 0.5], ["Np", "1g", 0.5, 0, 0.5], ["N", "2m", 0.2509, 0, 0.7244], ["N", "2n", 0.2672, 0.5, 0.2788]], "relaxed_in": "r²SCAN", "starting_structure": "a calculated one from the Alexandria database"}, "values": {"band_gap_eV": 0.0}, "ground_state": {"method": "r²SCAN", "program": "dft", "energy_above_hull_meV_per_atom": 0, "band_gap_eV": 0.0, "band_gap_with_spin_orbit_eV": 0.0, "magnetic_order": "antiferromagnetic"}, "run_times": {"this_property": ["HSE06 single point with band energies (16 atoms, 70 k-points, bands at 12 k-points, spin-polarised): 59 min on 16 vCPUs (Intel Xeon).", "HSE06 single point with band energies, 2 runs (16 atoms, 70 k-points, bands at 12 k-points, spin-polarised): 18 to 20 min each on 32 vCPUs (Intel Xeon).", "PBEsol+U single point, 5 runs (16 atoms, 8 k-points, spin-polarised): 19 s to 2.2 min each on 4 vCPUs (Intel Xeon), summing to 6.9 min.", "PBEsol+U search for the lowest filling of the orbitals (16 atoms, 8 k-points, spin-polarised, light settings): 3.2 min on 4 vCPUs (Intel Xeon).", "HSE06 single point with band energies, with its SCF unconverged, 2 runs (16 atoms, 70 k-points, bands at 12 k-points, spin-polarised): 5.4 to 5.6 min each on 32 vCPUs (Intel Xeon).", "Together these used 42 vCPU-hours."]}}